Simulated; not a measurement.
{"formula": "MoCrCo2", "space_group": "P4/mmm", "property": "plasma frequency and Fermi velocity", "method": {"name": "r²SCAN", "program": "The DFT code and BoltzTraP2 26.3.1", "known_error": "In our tests on 28 metals, its plasma frequencies missed the measured ones by 13% in the median and were mostly too high, most of all in the magnets Fe and FeSn, at 1.7 and 2.6 times the measured."}, "notes": ["BoltzTraP2 interpolated the bands from 196 irreducible k-points. The sums over the Fermi surface are at 300 K, without spin–orbit coupling. The plasma frequency is Drude's, unscreened. All electrons are taken to have one mean free path λ, which isn't calculated. Correlations that make electrons heavier are left out.", "These are the figures of the magnetic order that is given, and can change much with that order.", "The remaining notes are on the crystal's structure and ground state.", "r²SCAN puts the magnetic metals Cr, Fe and Co too low in energy beside many of their compounds, so one that has been made can seem unstable, most of all where that element is among its competing phases.", "r²SCAN can give a metal moments that are too large, or that the real one lacks, and can choose the wrong order."], "values": {"plasma_frequency_eV": 5.23, "rms_fermi_velocity_1e5_m_per_s": 4.52, "resistivity_times_mean_free_path_1e-16_ohm_m2": 8.67, "lowest_plasma_frequency_eV": 4.74, "highest_plasma_frequency_eV": 5.46, "resistivity_times_mean_free_path_along_best_axis_1e-16_ohm_m2": 7.7, "resistivity_times_mean_free_path_along_worst_axis_1e-16_ohm_m2": 11.6, "spin_polarisation_of_current_percent": -9}, "structure": {"cell": {"a": 3.706, "c": 3.57}, "sites": [["Mo", "1a", 0, 0, 0], ["Cr", "1c", 0.5, 0.5, 0], ["Co", "2e", 0, 0.5, 0.5]], "relaxed_in": "r²SCAN", "starting_structure": "a calculated one from the Alexandria database"}, "ground_state": {"method": "r²SCAN", "program": "dft", "energy_above_hull_meV_per_atom": 195, "magnetic_order": "ferrimagnetic"}, "notes_on_the_results": {"notes": ["The plasma frequency is 5.46 eV in the ab plane and 4.74 along c, with a root mean square of 5.23.", "The resistivity times λ is 7.70 × 10⁻¹⁶ Ω m² in the ab plane and 11.6 along c, with a harmonic mean of 8.67.", "The mean plasma frequency is 3.54 eV for the majority spin and 3.85 eV for the minority spin, which add in squares. In these sums the two spins have 0.28 and 0.35 states per eV and atom, with root-mean-square velocities of 4.61 and 4.44 × 10⁵ m/s. With one relaxation time, the current's spin polarisation is 9%, in favour of the minority spin."]}, "run_times": {"this_property": ["r²SCAN single point with band energies, 3 runs (8 atoms, 968 k-points, spin-polarised): from 18 s (bands at 90 k-points) to 43 s (bands at 320 k-points) on 16 vCPUs (Intel Xeon), summing to 80 s.", "BoltzTraP2, band interpolation and Boltzmann transport, 2 runs (8 atoms, 14 bands): 12 s (90 irreducible k-points) and 13 s (196 irreducible k-points) on 4 vCPUs (AMD EPYC).", "Together these used 23 vCPU-minutes."]}}